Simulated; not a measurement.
{"step": "MoO2(acac)2* → MoO(acac)2* + O*", "covered_by": "O*, 16 in the cell, or 9.1 a nm²", "abbreviations": {"acac": "acetylacetonate, C5H7O2"}, "face": "Mo(110)", "about": "Part of a network of reactions for the thermal atomic layer deposition of Mo on itself. The slab was cut from the crystal at rev-vdW-DF2's lattice (a = 3.149 Å), and is 6.7 Å thick, with its lowest 50% of atoms held. In rev-vdW-DF2's tests of this slab with Cl, CO and an adatom, a finer k-mesh than the energies' moved an energy of adsorption by up to 0.03 eV (1.5%), a wider cell (where the site was the same) by 0.02 eV (0.8%), and more held layers by 0.02 eV (0.9%), where the percentages are of those energies' mean size. ", "method": "Plane-wave PAW DFT in our DFT code. rev-vdW-DF2 made the structures and vibrations, from starts that learned potentials proposed, and r²SCAN+rVV10, optB88-vdW and RPBE are single points on those structures. optB88-vdW is close kin to rev-vdW-DF2, so their agreement shows little. RPBE has no dispersion, so it binds large fragments too weakly, to the slab and to each other. A star marks what is adsorbed. Energies are electronic, with no zero-point energy unless they say so. PET-MAD ran with D3 dispersion. The slab is Mo100, with its lowest 50 atoms held, in a cell of 1.75 nm² by 25 Å, with a dipole correction. Its k-mesh is 2×2 shifted for structures and 3×3 for energies, which are extrapolated from a Gaussian smearing of 0.2 eV. Each energy had a search for lower electronic states. rev-vdW-DF2's also tested for a magnet, and the other methods have spin only where it found one. In a bond or a structure the slab's atoms are marked (s) and the layer's (l), and z is from the slab's highest atom under the layer alone. Atoms count as bonded within 1.22 times the sum of their covalent radii plus 0.1 Å, and hollows of different stacking aren't told apart. Wavenumbers are with the slab held still, so by the reduced mass the stretch of a bond to one of its atoms is too low, by up to about half where that atom is much the lighter. The layer is held still too, so the stretch of a heavy atom's bond to one of its light atoms can be several times too low. The layer's copies are spectators, and whatever the equation names is added to them. Every structure has that same count, which stay whole on the slab but are arranged anew, and its energy is taken against the layer alone, as its own search arranged it, which needn't be the lowest way. What is added can squeeze the spectators into the rest of a small cell, which can cost more than on a wide face at this coverage. Only a metal atom that is added, bare or in a complex, may bond to spectators, and not if one of its ligands is their like. Any other bond to one counts as another species, and so as another step. Whether such a layer would form, or last at a process's temperature, isn't tested here. Each reactant and product is at its lowest found, in a cell of its own with the whole layer. But MoO2(acac)2* was sought by landing the free molecule, so a lower form may lie behind a barrier. A path may pass through such a form, and the values still count from the given one.", "the_layer_alone_in_rev-vdW-DF2": {"copies_by_their_bonds": {"O to 3 Mo": 15, "O to 4 Mo": 1}}, "search": "The learned potential PET-MAD began 18 scans and 40 guesses with the bonds half made, tried tops in 64 further arrangements of the spectators, and refined the lowest. DFT tried 3 of its lowest paths, and a lower one may exist. Moves between sites, of the spectators too, are taken to be faster than the step.", "known_errors": ["Against 15 barriers of small molecules on Ru, Rh, Ir and NiAl, derived from measurements (three are those of functionals that match molecular beams, one of them RPBE), the mean absolute error was 0.41 eV (46% of the mean size) in rev-vdW-DF2, 0.50 (55%) in r²SCAN+rVV10, 0.35 (39%) in optB88-vdW and 0.16 (18%) in RPBE. On average rev-vdW-DF2 put the 7 from the gas 0.56 eV (77%) too low, the 5 splittings on the surface 0.29 eV (31%) too low and the 3 recombinations 0.28 eV (22%) too high. In rev-vdW-DF2, 29 differences between them of over 0.2 eV (0.87 on average) were 58% off, and 86% had the right sign. So rev-vdW-DF2 missed our pass mark (0.2 eV and 25%, with differences under 50% off and 85% right in sign). RPBE met it. Trends between faces are barely tested. No measured case had a halogen, a precursor or a large ligand, or was on Mo or a silicide.", "In all 26 whole reactions that were checked against tabulated enthalpies (of metal halides, carbonyls and RuO₄), all four methods put the way from the gaseous precursor to the film too far uphill, by a mean 1.6 to 1.9 eV a molecule (47% to 57% of the mean size). Their spread doesn't show this error, and how it's shared among the steps is unknown.", "That check is of clean faces. Among spectators only two values were checked, water's binding among O on Ru and CO's barrier to burning among O on Rh (with 0.44 of a layer, against the measured 0.5), and the mean absolute error was 0.18 eV (20% of the mean size) in rev-vdW-DF2, 0.33 (37%) in r²SCAN+rVV10, 0.18 (21%) in optB88-vdW and 0.27 (30%) in RPBE. These are too few for a pass.", "A lower arrangement may exist. A fragment that is no step's reactant has seldom had such a start.", "Of 161 random states and tops on covered faces, a search twice as long from another seed found one lower by over 0.1 eV for 29 (18%), by 1.12 eV at most, and only a higher one for 25. It found one for 1 of the 2 that had none.", "In 14 random cases with no spin in the narrower cells, VASP's r²SCAN+rVV10 gave the saddles' heights over their two ends within 0.008 eV of this program's on average (1.0% of their mean size), and 0.04 eV at worst."], "outcome": "The top is a saddle that was converged on DFT's forces, with a negative curvature along its mode. DFT relaxations from its two sides gave the structures before and after it. Those could stop at 0.05 eV/Å, so either may be a shelf and no true minimum. The saddle's mode hardly changes the reacting Mo–O distance, so it's mainly another motion, such as a turn, a slide or an approach to the slab.", "top_above_the_reactants_eV": {"covered": {"rev-vdW-DF2": 0.46, "r²SCAN+rVV10": 0.46, "optB88-vdW": 0.41, "RPBE": 0.63, "range": "0.22 eV, 45% of their mean size (0.05 eV without RPBE)"}}, "top_above_the_free_molecule_eV": {"covered": {"rev-vdW-DF2": -4.65, "r²SCAN+rVV10": -5.27, "optB88-vdW": -4.64, "RPBE": -0.69, "range": "4.58 eV, 120% of their mean size (0.63 eV without RPBE)", "signs": "agree"}, "clean": {"rev-vdW-DF2": -5.81, "r²SCAN+rVV10": -6.43, "optB88-vdW": -5.75, "RPBE": -2.28}}, "rise_of_the_top_from_the_clean_face_eV": {"rev-vdW-DF2": 1.16, "r²SCAN+rVV10": 1.16, "optB88-vdW": 1.11, "RPBE": 1.59, "range": "0.48 eV, 38% of their mean size (0.05 eV without RPBE)", "signs": "agree"}, "entrance": "PET-MAD pressed the molecule through the layer onto the slab and lifted it off in several ways, and DFT relaxed only the highest point of the lowest one or two, with the height of its centre held and springs that keep its bonds from stretching far, which can raise it. A point whose layer then moved by over 0.8 Å is passed over, so the easiest way in may be lower. It lay 3.0 Å from the slab, and at -0.34 eV against the free molecule in rev-vdW-DF2. So no clear barrier over the gas was seen, but the potential may hide one further in.", "rates": {"about": "By transition-state theory, at kT/h over the highest in free energy of the top and the two sides, with no tunnelling, diffusion or count of equivalent paths. Where two fragments meet, a constant is per site, and is to be multiplied by both coverages. The adsorbate's atoms vibrate harmonically on a rigid slab, with imaginary modes and those under 50 cm⁻¹ raised to that, which understates the entropy of what is loosely bound. They leave out the layer's own vibrations and the entropy of its arrangements. The products apart have no energy here, so no rise to them is counted.", "°C": [200, 300, 400], "forward": {"rev-vdW-DF2_zero_point_change_to_the_top_eV": -0.03, "rev-vdW-DF2_prefactor_over_the_top_at_300_°C_per_s": "7.7e+12", "log10_rate_constant_per_s": {"rev-vdW-DF2": [8.2, 9.1, 9.7], "r²SCAN+rVV10": [8.3, 9.1, 9.7], "optB88-vdW": [8.7, 9.5, 10.0], "RPBE": [6.4, 7.5, 8.4], "range": [2.3, 2.0, 1.6], "range_without_RPBE": [0.5, 0.4, 0.3]}}, "from_the_gas": {"about": "Of an ideal gas that is trapped at every collision, and then either leaves or takes this step, on 15 sites a nm². It assumes a free way to where the path begins, which may be a ready hole in the layer, so the real chance may be orders of magnitude lower.", "collisions_per_site_and_s_at_10_Pa": [4500.0, 4100.0, 3700.0], "log10_chance_per_collision_if_the_way_in_is_free": {"rev-vdW-DF2": [0.0, 0.0, 0.0], "r²SCAN+rVV10": [0.0, 0.0, 0.0], "optB88-vdW": [0.0, 0.0, 0.0], "RPBE": [-2.6, -3.8, -4.6], "range": [2.6, 3.8, 4.6], "range_without_RPBE": [0.0, 0.0, 0.0]}}}, "in_rev-vdW-DF2": {"apart": {"MoO2(acac)2*": "Mo to 4 Mo; C to 3 Mo; C to 2 Mo; O to 1 Mo; O to 3 Mo (×2)", "O*": "O to 3 Mo"}, "along_the_path": {"before": {"eV_against_the_top_on_the_structures_mesh": -0.5, "parting_Mo1–O31_Å": 2.16, "bonded": "Mo to 4 Mo; C to 2 Mo (×2); O to 1 Mo; O to 3 Mo (×2)"}, "top": {"eV_against_the_top_on_the_structures_mesh": 0.0, "parting_Mo1–O31_Å": 3.04, "bonded": "Mo to 4 Mo; C to 1 Mo (×2); O to 1 Mo; O to 3 Mo; O to 4 Mo"}, "after": {"eV_against_the_top_on_the_structures_mesh": -0.33, "parting_Mo1–O31_Å": 3.47, "bonded": "Mo to 4 Mo; C to 1 Mo (×3); O to 1 Mo (×2); O to 3 Mo (×2)"}}, "at_the_top": {"bonds_to_the_slab_Å": {"Mo1–Mo(s)": [2.67, 2.8, 3.0, 3.15], "C8–Mo(s)": [2.42], "C10–Mo(s)": [2.48], "O15–Mo(s)": [2.08], "O30–Mo(s)": [2.04, 2.1, 2.2], "O31–Mo(s)": [2.0, 2.08, 2.21, 2.23]}, "own_bonds_Å": {"C2–C6": 1.5, "Mo1–O7": 2.0, "C6–O7": 1.33, "C6–C8": 1.41, "C8–C10": 1.44, "C10–C11": 1.51, "Mo1–O15": 2.1, "C10–O15": 1.41, "C16–C20": 1.49, "Mo1–O21": 2.03, "C20–O21": 1.3, "C20–C22": 1.4, "C22–C24": 1.41, "C24–C25": 1.5, "Mo1–O29": 2.06, "C24–O29": 1.29, "Mo1–O30": 2.08}, "bader_charge_e": -2.02, "bader_charges_e": {"Mo1": 1.63, "C2": 0.02, "C6": 0.55, "O7": -1.12, "C8": -0.14, "C10": 0.3, "C11": 0.03, "O15": -1.08, "C16": 0.02, "C20": 0.71, "O21": -1.09, "C22": -0.01, "C24": 0.72, "C25": 0.01, "O29": -1.1, "O30": -1.08, "O31": -1.08}, "work_function_eV": {"the_layer_alone": 5.62, "with_it": 4.54}, "wavenumbers_cm-1": "41i 47 59 73 82 90 95 100 113 151 155 173 180 192 197 212 236 247 249 256 259 263 272 287 300 336 376 404 414 415 431 438 449 471 523 527 533 541 553 593 629 635 673 791 793 854 898 919 930 954 995 998 1004 1005 1007 1011 1022 1059 1169 1186 1220 1267 1305 1329 1340 1342 1349 1356 1401 1412 1413 1420 1423 1423 1429 1438 1460 1484 1518 2920 2925 2928 2946 2992 3011 3011 3019 3054 3057 3060 3076 3085 3115", "to_the_nearest_spectators_Å": ["H14–O(l) 2.14", "H5–O(l) 2.37", "H26–O(l) 2.40"], "structure_Å": "Mo1 0.00 0.00 2.03; C2 3.96 -1.43 3.16; H3 3.78 -1.40 4.25; H4 3.74 -2.45 2.83; H5 5.02 -1.20 2.98; C6 3.05 -0.43 2.52; O7 1.78 -0.82 2.45; C8 3.40 0.92 2.37; H9 4.39 1.19 2.74; C10 2.50 2.02 2.17; C11 2.71 3.19 3.11; H12 2.47 2.84 4.13; H13 3.76 3.52 3.09; H14 2.07 4.04 2.87; O15 1.13 1.77 1.95; C16 -3.14 1.87 4.29; H17 -2.52 2.63 4.80; H18 -3.93 1.52 4.96; H19 -3.59 2.36 3.42; C20 -2.27 0.76 3.81; O21 -1.15 1.13 3.26; C22 -2.65 -0.58 3.96; H23 -3.61 -0.77 4.45; C24 -1.84 -1.70 3.68; C25 -2.29 -3.07 4.06; H26 -2.91 -3.47 3.24; H27 -2.90 -3.07 4.97; H28 -1.42 -3.73 4.17; O29 -0.69 -1.63 3.09; O30 -1.83 -0.37 1.12; O31 1.04 -2.55 0.75; Mo(s) 1.03 1.48 -0.11; Mo(s) 2.07 -0.97 -0.14; Mo(s) -1.60 1.28 -0.16; Mo(s) -0.61 -1.38 -0.18; Mo(s) 3.72 1.56 0.07; Mo(s) -3.41 -1.31 -0.08; Mo(s) 2.79 -3.53 -0.21; Mo(s) 0.12 -4.04 -0.21; O(l) 1.55 4.97 1.02; O(l) 6.04 -0.25 1.06; O(l) -3.82 -2.96 1.08"}}, "notes": ["The two faces' tops are bound in unlike ways, so their difference includes a change of path."], "doubts": ["Some of these results are doubtful; see the notes after them."], "notes_on_the_results": {"doubts": ["In rev-vdW-DF2 1 of 4 starts of MoO2(acac)2* on the clean face didn't stay as they were. The lowest of those became MoO(acac)2* + O*, 0.04 eV below the given state, which may be short-lived."]}, "run_times": ["a search for a fragment's layers with the learned potential PET-MAD (137 atoms): 3,365 s on 16 vCPUs (AMD EPYC).", "anneals by molecular dynamics, and relaxations with a learned potential, and not DFT (116 atoms): 121 s on one shared H100.", "relaxations with a learned potential, and not DFT (116 atoms): 2 s on one shared H100.", "rev-vdW-DF2 relaxation of a slab in our DFT code, 4 runs (116 atoms): 97 to 156 s each on 16 vCPUs (AMD EPYC).", "rev-vdW-DF2 single point on a slab in our DFT code, with a search for lower electronic states, 3 runs (116 atoms): 46 to 705 s each on 16 vCPUs (AMD EPYC).", "a search for a fragment's poses with the learned potential PET-MAD (131 atoms): 2,301 s on 16 vCPUs (AMD EPYC).", "a search for a step's saddles with the learned potential PET-MAD, 2 runs (131 to 147 atoms): 2,551 to 2,996 s each on 16 vCPUs (AMD EPYC).", "a search for a fragment's poses among spectators with the learned potential PET-MAD (147 atoms): 2,351 s on 16 vCPUs (Intel Xeon).", "rev-vdW-DF2 search for a saddle and its ends in our DFT code, with the learned potential PET-MAD choosing the steps (147 atoms): 2,980 s on 16 vCPUs (AMD EPYC).", "r²SCAN+rVV10 single point on a slab in our DFT code, with a search for lower electronic states, 2 runs (116 to 147 atoms): 399 to 552 s each on 16 vCPUs (AMD EPYC, Intel Xeon).", "optB88-vdW single point on a slab in our DFT code, with a search for lower electronic states, 2 runs (116 to 147 atoms): 96 to 124 s each on 16 vCPUs (AMD EPYC).", "RPBE single point on a slab in our DFT code, with a search for lower electronic states, 2 runs (116 to 147 atoms): 83 to 96 s each on 16 vCPUs (AMD EPYC).", "a run of our DFT code that needed more memory (147 atoms): 504 s on 16 vCPUs (AMD EPYC).", "rev-vdW-DF2 single point on a slab in our DFT code, with a search for lower electronic states (147 atoms): 435 s on 32 vCPUs (Intel Xeon).", "rev-vdW-DF2 force constants of an adsorbate by finite differences in our DFT code, 6 runs (147 atoms): 1,424 to 5,104 s each on 16 vCPUs (AMD EPYC, Intel Xeon)."]}